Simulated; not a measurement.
{"formula": "SrZnCl4", "space_group": "I4_1/a", "property": "lattice thermal conductivity", "of": {"temperature_K": 600}, "method": {"name": "the phonons' Boltzmann equation with three-phonon, four-phonon and isotope scattering, and wave-like tunnelling between branches, on forces from r²SCAN+rVV10", "program": "The DFT code, phono3py 4.13 and FourPhonon 1.3, with our own scripts for the force constants", "known_error": "In our tests near 300 K, some in PBEsol, crystals that were too anharmonic for this method or had imaginary modes came out at 0.3 to 4 times the measured value."}, "notes": ["The crystal is taken as perfectly ordered, and any mixing of its elements on one kind of site, as in a solid solution, would usually lower the conductivity, and greatly if their masses differ widely.", "Wavevectors q are in the reciprocal axes of the conventional cell.", "The remaining notes are on the crystal's structure and ground state.", "The gap of a halide in r²SCAN+rVV10 is typically 25 to 35% too narrow, by our tests."], "caution": "Some of these results are doubtful; see the notes after them.", "values": {"conductivity_W_per_m_K": null}, "structure": {"origin_choice": 2, "cell": {"a": 6.468, "c": 14.276}, "sites": [["Sr", "4a", 0, 0.25, 0.125], ["Zn", "4b", 0, 0.25, 0.625], ["Cl", "16f", 0.1572, 0.0078, 0.2927]], "relaxed_in": "r²SCAN+rVV10", "starting_structure": "a calculated one from the Materials Project"}, "ground_state": {"method": "r²SCAN+rVV10", "program": "dft", "energy_above_hull_meV_per_atom": 0, "magnetic_order": "none"}, "notes_on_the_results": {"notes": ["The conductivity isn't settled, since in displacements as large as thermal motion's at 600 K the cubic forces are 34.1% of the harmonic ones, and we trust force constants of the lattice at rest only up to 30%. The fitted force constants give no imaginary phonon.", "Its phonons' widths are on average 9.0% of their frequencies, where we trust this perturbation theory only up to 8%. The solution itself came to 0.83 W/(m K), as a mean over directions. That and the figures below may be far off, and count as no values. In our tests, crystals that were too anharmonic mostly came out at 0.4 to 0.9 times their measured conductivities, but CuI at 4 times. The force constants were fitted to the forces in 118 randomly displaced supercells, with Born charges found by perturbation theory with r²SCAN.", "By direction, the solution came to 0.87 W/(m K) in the plane of a and b, and 0.74 along c.", "The heat capacity is 1.64 MJ/(m³ K). In displacements as large as classical thermal motion's, the cubic forces are 34% of the harmonic ones. The strongest bonds set that figure, which says little of a loosely held atom. Over all the modes, most of which carry little heat, the phonons' widths are on average 9.0% of their frequencies. Four-phonon collisions make 21% of the scattering of those that carry the heat.", "Half of the heat is carried by phonons below 36 cm⁻¹, and nine tenths below 117, in a spectrum that reaches 315 and whose widest gap runs from 224 to 251. Half is carried by free paths of over 7.9 nm, in modes that hold 0.79% of the heat capacity. Half is carried by phonons that are faster than 2.0 km/s, and half by those that live longer than 3.4 ps. These medians follow whichever modes still carry the heat, so more scattering can raise them.", "By frequency, in steps of 20 cm⁻¹ from zero, the shares of the heat are 22, 34, 16, 8, 6, 4, 3, 1 and 1%, with 4% above 180. By branch, counted from the lowest at each wavevector, the first 6 carry 24, 25, 23, 2, 3 and 2%, and the other 30 together 22%.", "These are the 8 modes with the largest shares of the heat on this mesh of 810 wavevectors, each with its number of equivalent wavevectors, its frequency, speed and lifetime, and their joint share: branch 3 at q = (1/9, 0, 0), ×4, 25 cm⁻¹, 4.4 km/s, 12 ps, 5.6%; branch 3 at q = (1/9, 0, 1/5), ×8, 32 cm⁻¹, 4.1 km/s, 6.2 ps, 4.2%; branch 2 at q = (1/9, 0, 0), ×4, 13 cm⁻¹, 2.5 km/s, 24 ps, 3.8%; branch 1 at q = (1/9, 0, 1/5), ×8, 16 cm⁻¹, 2.1 km/s, 16 ps, 2.8%; branch 3 at q = (0, 0, 1/5), ×2, 20 cm⁻¹, 4.1 km/s, 16 ps, 2.6%; branch 2 at q = (1/9, 0, 1/5), ×8, 17 cm⁻¹, 2.3 km/s, 12 ps, 2.5%; branch 1 at q = (1/9, 0, 0), ×4, 12 cm⁻¹, 2.2 km/s, 20 ps, 2.4%; branch 2 at q = (1/9, 1/9, 0), ×4, 18 cm⁻¹, 2.4 km/s, 17 ps, 2.1%. The modes nearest Γ also stand for the longer waves that the mesh misses, so their shares, and those of the lowest frequencies, depend on the mesh. The four-phonon rates are sampled at random, so the lifetime and share of a mode that is scattered mostly that way can be far off.", "It would be 19% higher without four-phonon scattering, the same with one isotope of each element, and the same by relaxation times. Tunnelling between modes gives 34% of it, or 0.28 W/(m K), which is left out of the shares of the heat above. Our own correction for the longest sound waves, which phono3py's mesh samples poorly, gives 9% of the conductivity. In grains of 100 nm, whose walls scatter every phonon, it is 0.75 W/(m K), or 90% as much. That includes 0.28 W/(m K) of tunnelling, which was calculated again with the walls' scattering added to the modes' widths. Of the heat in those grains, tunnelling aside, half is carried below 42 cm⁻¹ and nine tenths below 127, and the lowest three branches carry 67%. With tunnelling, the conductivity within such a grain is 0.79 W/(m K) along a, 0.79 along b and 0.66 along c. Tunnelling isn't calculated again for the mean values without four-phonon scattering and with one isotope of each element, but is held at 0.28 W/(m K).", "By the fitted force constants, the lowest optical mode at Γ is 63 cm⁻¹, with 84% of its kinetic energy on Cl and 11% on Sr; and the lowest mode of the waves that double the cell, at the zone-boundary point q = (0, 0, 1), is 41 cm⁻¹, moving the atoms mostly perpendicular to c, with 55% of its kinetic energy on Cl, 29% on Sr and 17% on Zn. A mode can be low because its atoms are heavy, so these shares needn't show which atom is held most loosely.", "At 600 K its phonons are strongly damped. Heat then also shifts their frequencies, which is left out, and can change the value by a third or more.", "A separate calculation of its harmonic spectrum, by frozen waves, found no imaginary mode at its own wavevectors.", "The remaining notes are on the crystal's structure and ground state.", "Only estimates put some other structures of this formula higher, so one may still be lower. They rest partly on a stored DFT result in the DFT code's r²SCAN, shifted by a fit to the scale of the DFT code's r²SCAN+rVV10, and partly on a structure that a learned potential relaxed, and DFT didn't."]}, "run_times": {"this_property": ["Drawing of randomly displaced supercells: 2 s on 4 vCPUs (AMD EPYC).", "r²SCAN+rVV10 single point, 78 runs: from 6 s (60 atoms, 2 k-points) to 15 s (60 atoms, 6 k-points) on 16 vCPUs (AMD EPYC), summing to 12 min.", "r²SCAN+rVV10 single point, 44 runs: from 11 s (48 atoms, 2 k-points) to 17 s (36 atoms, 4 k-points) on 4 vCPUs (AMD EPYC), summing to 11 min.", "r²SCAN DFPT permittivity and Born charges with their ground state (12 atoms, 32 k-points, further k-points of its own for the field's response): 10 s on 16 vCPUs (AMD EPYC).", "phono3py and FourPhonon, phonon Boltzmann transport with three-phonon scattering and randomly sampled four-phonon processes, after a fit of force constants to given forces (12 atoms, 810 three-phonon q-points): 3.9 min on 16 vCPUs (Intel Xeon).", "Together these used 4.9 vCPU-hours."]}}